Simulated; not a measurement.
{"step": "IrCl3* + H* → IrCl2* + HCl*", "face": "Ir(111)", "about": "Part of a network of reactions for the thermal atomic layer deposition of Ir on itself. The slab was cut from the crystal at rev-vdW-DF2's lattice (a = 3.859 Å), and is 11.1 Å thick, with its lowest 67% of atoms held. In rev-vdW-DF2's tests of this slab with Cl, CO and an adatom, a finer k-mesh than the energies' moved an energy of adsorption by up to 0.02 eV (1.0%), a wider cell (where the site was the same) by 0.05 eV (2.3%), and more held layers by 0.06 eV (2.9%), where the percentages are of those energies' mean size.", "method": "Plane-wave PAW DFT in our DFT code. rev-vdW-DF2 made the structures and vibrations, from starts that learned potentials proposed, and r²SCAN+rVV10, optB88-vdW and RPBE are single points on those structures. optB88-vdW is close kin to rev-vdW-DF2, so their agreement shows little, and RPBE has no dispersion, so it binds large fragments too weakly. A star marks what is adsorbed. Each fragment is alone in its cell on a clean face, where a film that grows is crowded and rough. Energies are electronic, with no zero-point energy unless they say so. The slab is Ir96, with its lowest 64 atoms held, in a cell of 1.03 nm² by 30 Å, with a dipole correction. Its k-mesh is 2×2 shifted for structures and 3×3 shifted for energies, which are extrapolated from a Gaussian smearing of 0.2 eV. Each energy had a search for lower electronic states. rev-vdW-DF2's also tested for a magnet, and the other methods have spin only where it found one. Wavenumbers are with the slab held still, so by the reduced mass the stretch of a bond to one of its atoms is too low, by up to about half where that atom is much the lighter. Reactants and products are each at their lowest found, and apart, from runs that aren't among those timed here. For a metal complex that any cycle doses, a whole silane, H2, O2, O3 and N2O, that is only among the forms in which it lands from the gas. Atoms count as bonded within 1.22 times the sum of their covalent radii plus 0.1 Å, and hollows of different stacking aren't told apart.", "search": "The learned potential PET-MAD began 36 scans and 80 guesses with the bonds half made, and refined the lowest. Another learned potential climbed from 32 copies of the lowest tops. DFT tried 1 of the lowest paths, and a lower one may exist. Moves between sites and conformers are taken to be faster than the step. One calculator jumped between all these structures, which is the likely cause of any warning on its trajectory's energy.", "known_errors": ["Against 15 barriers of small molecules on Ru, Rh, Ir and NiAl, derived from measurements (three are those of functionals that match molecular beams, one of them RPBE), the mean absolute error was 0.41 eV (46% of the mean size) in rev-vdW-DF2, 0.50 (55%) in r²SCAN+rVV10, 0.35 (39%) in optB88-vdW and 0.16 (18%) in RPBE. On average rev-vdW-DF2 put the 7 from the gas 0.56 eV (77%) too low, the 5 splittings on the surface 0.29 eV (31%) too low and the 3 recombinations 0.28 eV (22%) too high. In rev-vdW-DF2, 29 differences between them of over 0.2 eV (0.87 on average) were 58% off, and 86% had the right sign. So rev-vdW-DF2 missed our pass mark (0.2 eV and 25%, with differences under 50% off and 85% right in sign). RPBE met it. Trends between faces are barely tested. No measured case had a halogen, a precursor or a large ligand, or was on Mo or a silicide.", "In all 26 whole reactions that were checked against tabulated enthalpies (of metal halides, carbonyls and RuO₄), all four methods put the way from the gaseous precursor to the film too far uphill, by a mean 1.6 to 1.9 eV a molecule (47% to 57% of the mean size). Their spread doesn't show this error, and how it's shared among the steps is unknown.", "A random 162 steps were searched again on PET-MAD alone, about three times as hard and from another seed. In rev-vdW-DF2 its top was over 0.1 eV lower (about 14% of a typical barrier) in 24, and that much higher in 11. Only 10 of the lower ones were converged saddles that lead to the products, and those were at most 0.5 eV lower.", "As a test of the program alone, VASP made r²SCAN+rVV10 single points on the same structures for 1099 steps of smaller fragments without spin. Its barriers differed from our DFT code's by a mean 0.004 eV (0.6% of their mean size), and by at most 0.03."], "outcome": "On the lowest proposed path DFT couldn't converge this step's saddle, so the barrier is only an estimate, which may be too high or too low. The top is no stationary point: DFT relaxed it with its reacting coordinates held where PET-MAD's path was highest, and with springs on any other bond within the adsorbate that was about to part. ", "reaction_energy_eV": {"rev-vdW-DF2": 0.88, "r²SCAN+rVV10": 1.01, "optB88-vdW": 0.86, "RPBE": 0.73, "range": "0.28 eV, 32% of their mean size (0.15 eV without RPBE)", "signs": "agree"}, "in_rev-vdW-DF2": {"apart": {"IrCl3*": "Ir to 2 Ir; Cl to 1 Ir (×2)", "H*": "H to 1 Ir", "IrCl2*": "Ir to 3 Ir; Cl to 1 Ir", "HCl*": "Cl to 1 Ir"}, "at_the_top": {"bonds_to_the_slab_Å": {"Ir1–Ir(s)": [2.46, 2.46, 2.92, 3.05], "Cl2–Ir(s)": [2.49], "Cl4–Ir(s)": [2.46]}, "own_bonds_Å": {"Ir1–Cl2": 2.27, "Ir1–Cl4": 2.29, "Cl3–H5": 1.32}, "bader_charge_e": -0.34, "bader_charges_e": {"Ir1": 0.35, "Cl2": -0.31, "Cl3": -0.32, "Cl4": -0.32, "H5": 0.26}, "work_function_eV": {"clean": 5.75, "with_it": 5.68}, "d_band_centre_of_the_bonded_atoms_when_clean_eV": -2.13, "largest_move_of_a_slab_atom_Å": 0.17, "wavenumbers_cm-1": "10i 28 39 61 71 85 113 137 145 163 172 217 302 324 2482", "structure_Å": "Ir1 0.00 0.00 1.95; Cl2 1.87 1.09 2.62; Cl3 0.88 -3.59 3.61; Cl4 -1.91 -1.10 2.58; H5 0.76 -3.85 2.33; Ir(s) -2.11 -1.21 0.12; Ir(s) 0.71 -1.34 0.02; Ir(s) -0.82 1.30 0.03; Ir(s) 1.98 1.15 0.13"}}, "notes_on_the_results": {"doubts": ["IrCl2* is 0.15 eV higher in rev-vdW-DF2 in the lowest pose found with no bond past the usual limit."]}, "run_times": ["a search for a fragment's poses with the learned potential PET-MAD (100 atoms): 907 s on 16 vCPUs (AMD EPYC).", "a search for a step's saddles with the learned potential PET-MAD (101 atoms): 5,028 s on 16 vCPUs (AMD EPYC).", "rev-vdW-DF2 search for a saddle and its ends in our DFT code, with the learned potential PET-MAD choosing the steps (101 atoms): 1,132 s on 16 vCPUs (AMD EPYC).", "rev-vdW-DF2 relaxation of a slab in our DFT code (96 atoms): 58 s on 16 vCPUs (AMD EPYC).", "rev-vdW-DF2 single point on a slab in our DFT code, with a search for lower electronic states, 3 runs (96 to 101 atoms): 37 to 908 s each on 16 vCPUs (AMD EPYC).", "r²SCAN+rVV10 single point on a slab in our DFT code, with a search for lower electronic states, 2 runs (96 to 101 atoms): 276 to 411 s each on 16 vCPUs (AMD EPYC).", "optB88-vdW single point on a slab in our DFT code, with a search for lower electronic states, 2 runs (96 to 101 atoms): 70 to 76 s each on 16 vCPUs (AMD EPYC).", "RPBE single point on a slab in our DFT code, with a search for lower electronic states, 2 runs (96 to 101 atoms): 52 to 82 s each on 16 vCPUs (AMD EPYC).", "searches for saddles and their ends with a learned potential, and not DFT (101 atoms): 37 s on one shared H100.", "rev-vdW-DF2 force constants of an adsorbate by finite differences in our DFT code (101 atoms): 995 s on 16 vCPUs (AMD EPYC)."]}